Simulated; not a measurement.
{"formula": "Cm2O2Se", "space_group": "P-3m1", "property": "refractive index and optical absorption", "method": {"name": "r²SCAN by independent particles, moved to HSE06's gap, without excitons, local fields, phonons or spin–orbit coupling", "program": "dft", "known_error": "We have no test on magnets, and in our tests on 54 other crystals with direct gaps over 1.2 eV, it missed the refractive index measured below the gap by 3% on average."}, "notes": ["In a magnet one shift for all transitions is crude, and those within an ion's own shell, which colour many such crystals, are missing. If p, d or f levels of Cm form a band edge, spin–orbit coupling mixes them, which can brighten a weak or forbidden transition, though not one that parity forbids, and can shrink the spread between polarisations. r²SCAN misplaces the f levels of Cm, so the transitions from or to them are unreliable.", "Spin–orbit coupling, which is left out, narrows the band gap by an estimated 0.13 eV, and may move the onsets by as much.", "The onsets share the error of HSE06's gap. We have no test on such magnets, and in our tests on four magnetic dioxides of actinides HSE06 missed the measured gap by 0.3 eV on average.", "The remaining notes are on the crystal's structure and ground state.", "Nearly all the compounds of Cm from which the hull is built are copies of like elements' compounds, so a missing competing phase is likelier than usual.", "The gap in r²SCAN is typically 20 to 30% too narrow, by our tests.", "With spin–orbit coupling a gap in r²SCAN is usually too narrow, so it needn't be nearer the real one than the gap without.", "r²SCAN can choose the wrong magnetic order, or give one to a crystal that really has none."], "caution": "Some of these results are doubtful; see the notes after them.", "values": {"refractive_index_at_long_wavelengths": 2.39, "electronic_permittivity": 5.71, "refractive_index_at_589_nm": 2.49, "refractive_index_at_589_nm_by_polarisation": {"across c": 2.48, "along c": 2.53}, "birefringence_at_long_wavelengths": 0.048, "birefringence_at_589_nm": 0.055, "abbe_number": 18, "onset_of_direct_absorption_at_1_per_μm_eV": 3.46, "onset_above_band_gap_eV": 0.57, "onset_of_direct_absorption_at_10_per_μm_eV": 3.96, "direct_absorption_at_589_nm_per_μm": 0, "efficiency_of_an_ideal_solar_cell_0.5_μm_thick_by_direct_absorption_percent": 1.9}, "structure": {"cell": {"a": 3.95, "c": 6.961}, "sites": [["Cm", "2d", "1/3", "2/3", 0.2879], ["O", "2d", "1/3", "2/3", 0.6247], ["Se", "1a", 0, 0, 0]], "relaxed_in": "r²SCAN", "starting_structure": "a guess, made by putting other elements into another crystal's structure, with its cell estimated from like compounds, by learned potentials and a fit to DFT's volumes"}, "ground_state": {"method": "r²SCAN", "program": "dft", "energy_above_hull_meV_per_atom": 0, "magnetic_order": "antiferromagnetic"}, "notes_on_the_results": {"notes": ["Every transition is moved up by 0.74 eV, which makes the least direct gap 2.99 eV, as in HSE06. The band gap in HSE06 is 2.89 eV, and without phonons nothing is absorbed between the two.", "The transition across r²SCAN's least direct gap is weak: its Kane energy 2|p|²/m is 0.30 eV, as a mean over polarisations (0.45 across c and 0.00 along c). That is summed over the 2 transitions within about 0.03 eV of the lowest. The first transition at that point whose mean Kane energy is 1 eV or more lies 0.52 eV higher.", "Direct absorption that is under 1 per μm, but can still matter in a thick piece, begins at the least direct gap of 2.99 eV.", "Some polarisation reaches 1 per μm at 3.42 eV, and at 3.59 eV all of them do, a spread of 0.17 eV. By axis, it is first reached at 3.58 eV across c and 3.42 eV along c.", "Up to 10 eV, the mean ε₂, smoothed by 0.1 eV, has peaks of 5.6 at 4.7 eV, 8.3 at 7.7 eV and 7.1 at 9.0 eV.", "Sunlight (AM1.5G) offers 2.5 mA/cm² above the band gap of 2.89 eV, of which a film 500 nm thick on a mirror, with no reflection at its front, absorbs 0.8 by direct transitions. With only the radiative loss of a perfect absorber with that gap, a film's efficiency would be 1.9%.", "The order of its spins splits polarisations that the given structure makes alike, so the spread of the onsets is unsure, and the birefringence may owe something to that order."]}, "run_times": {"this_property": ["HSE06 single point with band energies (20 atoms, 3×3×3 k-mesh, bands at 6 k-points, spin-polarised): 7.9 min on 16 vCPUs (AMD EPYC).", "r²SCAN single point with independent-particle optics, 2 runs (20 atoms, 144 k-points, spin-polarised): 59 s (1 k-point for the optics, 128 empty bands) and 39 min (170 empty bands, k·p interpolation between the k-points) on 16 vCPUs (AMD EPYC).", "Together these used 13 vCPU-hours."]}}